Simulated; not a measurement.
{"formula": "Ag2V3TeS6", "space_group": "Pm", "property": "phonon-limited electrical resistivity", "method": {"name": "An attempt at harmonic phonons and their coupling to the electrons by linear response in r²SCAN, without spin–orbit coupling, and then at the Boltzmann equation, whose result our own script scales to the converged plasma energy", "program": "dft", "known_error": "In our tests it gave 0.35 to 1.6 times the measured resistivities of 37 compounds, and typically 0.85 times."}, "notes": ["The remaining notes are on the crystal's structure and ground state.", "The crystal's structure is within 0.1 Å of space group Amm2."], "caution": "Some of these results are doubtful; see the notes after them.", "values": {"resistivity_300K_microohm_cm": null}, "structure": {"cell": {"a": 5.583, "b": 8.03, "c": 5.586, "beta": 119.97}, "sites": [["Ag", "1a", 0, 0, 0], ["Ag", "1a", 0.3302, 0, 0.6595], ["V", "1b", 0.0125, 0.5, 0.3503], ["V", "1b", 0.3318, 0.5, 0.0039], ["V", "1b", 0.677, 0.5, 0.6962], ["Te", "1a", 0.6735, 0, 0.351], ["S", "2c", 0.0071, 0.3175, 0.0165], ["S", "2c", 0.3413, 0.317, 0.6826], ["S", "2c", 0.6728, 0.3282, 0.3515]], "relaxed_in": "r²SCAN", "starting_structure": "a measured one from the Crystallography Open Database"}, "ground_state": {"method": "r²SCAN", "program": "dft", "energy_above_hull_meV_per_atom": 0, "magnetic_order": "antiferromagnetic"}, "notes_on_the_results": {"notes": ["No value is given. The ground state has moments, which a run in PBEsol didn't keep, and this calculation is of the crystal without them.", "The run's numbers follow all the same. They may be far off.", "The DFT code relaxed the crystal again in r²SCAN, where its volume is 1.8% smaller and its space group becomes P-62m. Linear response gave its harmonic phonons and their coupling to the electrons, on a mesh that stands for a supercell 11 Å wide. The electrons' smearing of 0.4 eV, with which the phonons were calculated, can hide a weak charge-density wave. For the sums over the Fermi surface, the phonons and their coupling were interpolated onto a much denser mesh.", "By the Boltzmann equation, phonons give a perfect crystal 105 μΩ cm at 300 K, as the inverse of its mean conductivity. It is 109 in the plane of a and b, and 97.4 along c.", "Carriers, in r²SCAN: a plasma energy of 1.95 eV, 0.42 states per eV per atom at the Fermi level, and a root mean square speed of 0.25 × 10⁶ m/s. The plasma energy is a root mean square over directions. It is 1.97 in the plane of a and b, and 1.89 along c.", "Scattering: λ = 0.40, and λ_tr = 0.41 with each collision counted by how much it turns the current. Half of λ_tr comes from phonons under 24.5 meV. The lifetime, by Drude's formula, is 12.3 fs.", "In μΩ cm, the resistivity is 1207 λ_tr over the square of the plasma energy in eV, times 0.90 for how fully 300 K excites the phonons, and times 0.91 for the rest: the current favours the states that scatter least, and the bands change within kT of the Fermi level. With only the temperature and the phonons' excitation changed, as in Ziman's formula, it rises by 0.402% per K at 300 K, and falls to 11.7 μΩ cm at 77 K, where that formula errs high. Half of the resistivity at 77 K comes from phonons under 14.9 meV.", "The mean free path, weighted by the current, is 3.91 nm. A square wire 8 nm wide along c, the best of three directions at right angles, would have 116 μΩ cm, if its walls scatter every electron diffusely. Wires in other directions may differ: in our two tests on cubic metals, they gave up to 7% more in NiAl, and about twice as much in ReO₃.", "By Drude's formula, the resistivity is scaled from the plasma energy on the Fermi surface's mesh to the converged one. The mean free path isn't scaled, and its change with the mesh isn't given. With an eighth of the points on the mesh for the Fermi surface, the resistivity comes out within 1%, and the wire's differs by 1%. The full mesh's density of states is within 3% of the converged one. The phonons' own mesh wasn't refined. At q = (0, 0, 0.5), q = (0, 0.5, 0.5), q = (0.5, 0, 0.5) and q = (0.5, −0.5, 0.5) in the reciprocal axes of the cell that it relaxes to, in another space group, where a distortion would double the primitive cell, the phonons are merely interpolated, so an instability there could be missed.", "The remaining notes are on the crystal's structure and ground state.", "The crystal's relaxation began in space group P-62m with 12 atoms in the primitive cell, and didn't keep that symmetry.", "DFT often gives a metal weak moments that the real one lacks, so this one's may not be real.", "Against the structure on which the magnetic orders were first compared, the lowest one's relaxation strains the crystal by up to 1.1% and shifts atoms by up to 0.10 Å.", "The ground state's bands, in r²SCAN, touch or overlap only slightly, and that functional can close a real gap."]}, "run_times": {"this_property": ["r²SCAN single point (12 atoms, 48 k-points): 29 s on 4 vCPUs (Intel Xeon).", "r²SCAN relaxation, 2 runs (12 atoms): 30 s (450 k-points, 4 steps) and 31 s (192 k-points, 7 steps) on 16 vCPUs (AMD EPYC).", "r²SCAN DFPT electron–phonon coupling with its ground state, Boltzmann resistivity and Eliashberg equations (12 atoms, 216 k-points, 8-point q-mesh, 4,096-point fine k- and q-mesh): 46 min on 60 vCPUs (Intel Xeon).", "Together these used 46 vCPU-hours."]}}